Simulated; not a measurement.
{"formula": "TiZn3", "space_group": "P6_3/mmc", "property": "relaxed structure and formation energy", "method": {"name": "r²SCAN", "program": "dft", "known_error": "On alloys and other crystals with few anions or none in our tests, it missed measured formation enthalpies by 0.05 eV per atom and volumes by 1.5% on average. Its competing phases and elements may have used any of our builds. Put on one zero, their energies agreed within 0.13 meV per atom in nine of ten, but about one magnetic run in fifty ended in another state."}, "notes": ["A learned potential took the relaxation's first steps, and DFT finished it. No distortion of lower symmetry was looked for, except any that an order of spins or orbitals brings, so the crystal may be unstable against one.", "The hull is built from a list of measured and predicted phases of these elements, in the same method. Most of those were relaxed by a learned potential and then loosely by DFT, which in a few left the potential's cell as it was.", "In our tests the cohesive energies of 22 transition metals missed by 0.4 eV per atom on average, and a compound carries its elements' errors in proportion.", "The states at the Fermi level are averaged over about 0.1 eV.", "The formation energy is relative to ω-Ti (lower in r²SCAN than its usual form) and hcp Zn.", "The relaxed crystal is itself among the listed phases, one from the Materials Project."], "values": {"formation_energy_eV_per_atom": -0.22, "energy_above_hull_meV_per_atom": 5, "cohesive_energy_eV_per_atom": 2.49, "band_gap_eV": 0.0, "states_at_fermi_level_per_eV_per_atom": 0.48, "unenhanced_sommerfeld_coefficient_mJ_per_K2_per_mol_of_atoms": 1.12, "density_g_per_cm3": 7.03, "volume_Å3_per_atom": 14.41, "magnetic_order": "none", "dimensions_of_bonding": 3, "is_polar": false, "nearest_neighbours_Å": {"Zn–Zn": 2.67, "Ti–Zn": 2.7}, "neighbours": {"Ti": "12 Zn (6 at 2.70 and 6 at 2.78 Å) [anticuboctahedron]", "Zn": "8 Zn (4 at 2.67, 2 at 2.75 and 2 at 2.82 Å) and 4 Ti (2 at 2.70 and 2 at 2.78 Å) [anticuboctahedron]"}, "shortest_distances_of_other_pairs_Å": {"Ti–Ti": 3.87}, "lowest_mixture_of_other_formulas": [{"formula": "TiZn2", "space_group": "P6_3/mmc", "share_of_atoms": 0.621, "formation_energy_eV_per_atom": -0.29, "structure_is_from": "the Materials Project"}, {"formula": "Ti5Zn39", "space_group": "C2/m", "share_of_atoms": 0.379, "formation_energy_eV_per_atom": -0.119, "structure_is_by_analogy": true}], "energy_above_that_mixture_meV_per_atom": 5}, "measured": ["Measured on TiZn3 (Pm-3m): volume 15.20 Å³/atom (diffraction)."], "structure": {"cell": {"a": 5.568, "c": 4.295}, "sites": [["Ti", "2c", "1/3", "2/3", 0.25], ["Zn", "6h", 0.8356, 0.6712, 0.25]], "relaxed_in": "r²SCAN", "before_relaxation": {"source": "a calculated one from the Open Quantum Materials Database", "space_group": "P6_3/mmc", "cell": {"a": 5.605, "c": 4.344}, "sites": [["Ti", "2c", "1/3", "2/3", 0.25], ["Zn", "6h", 0.8347, 0.6694, 0.25]]}}, "notes_on_the_results": {"notes": ["Another structure of this formula, a measured one (COD 1527931) in space group Pm-3m, lies 5 meV per atom below the crystal, which counts as a tie, and has nearly the same volume.", "No lower state came from starting with parallel or opposed spins."]}, "run_times": {"relaxation_and_ground_state": ["The learned potential PET-MAD, first guess at the structure, which DFT may not use (8 atoms): 17 s on 4 vCPUs (AMD EPYC).", "r²SCAN single point, 8 runs (8 atoms): from 5 s (392 k-points, light settings) to 15 s (392 k-points, spin-polarised, light settings) on 4 vCPUs (Intel Xeon), summing to 74 s.", "r²SCAN single point, 4 runs (16 atoms, spin-polarised, light settings): from 6 s (196 k-points) to 9 s (192 k-points) on 16 vCPUs, summing to 28 s.", "r²SCAN relaxation (8 atoms, 441 k-points, 6 steps): 15 s on 4 vCPUs (Intel Xeon).", "r²SCAN relaxation (8 atoms, 972 k-points, 4 steps): 7 s on 16 vCPUs (Intel Xeon).", "r²SCAN single point with band energies (8 atoms, 441 k-points, bands at 166 k-points): 12 s on 4 vCPUs (Intel Xeon).", "Together these used 17 vCPU-minutes."]}}